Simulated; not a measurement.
{"formula": "Cu3Ag2Al8", "space_group": "Cmmm", "property": "Bader charges", "method": {"name": "r²SCAN, with Bader's analysis of the density", "program": "our DFT code", "known_error": "In our tests on over 100 crystals, our DFT code's and VASP's mean charges of an element differed by 0.01 e in the median, and by about 0.3 e at most, in perchlorates, where our DFT code's match a calculation with all the electrons."}, "notes": ["Sites are numbered by element in the order of the structure's list, and are given only where an element's atoms differ by 0.05 e or more.", "A Bader charge is not an oxidation state: in a salt it's usually smaller, and in an alloy it also counts how the atoms share the space.", "Our own script averages the atoms' charges, and gives any maximum of the density on a bond between two like atoms of a non-metal or metalloid to those atoms.", "Electrons between the atoms, as in an electride, count as an atom's unless the density has a maximum there."], "values": {"mean_charges_e": {"Cu": -2.04, "Ag": -2.64, "Al": 1.42}, "charges_of_unlike_sites_e": {"Cu1": -0.99, "Cu2": -2.56, "Al1": 1.39, "Al2": 1.47, "Al3": 1.42}, "mean_basin_volumes_Å3": {"Cu": 22.2, "Ag": 30.9, "Al": 10.1}}, "structure": {"cell": {"a": 8.273, "b": 12.216, "c": 4.139}, "sites": [["Cu", "2a", 0, 0, 0], ["Cu", "4h", 0.2487, 0, 0.5], ["Ag", "4i", 0, 0.252, 0], ["Al", "4j", 0, 0.1246, 0.5], ["Al", "4j", 0, 0.3846, 0.5], ["Al", "8p", 0.244, 0.3808, 0]], "relaxed_in": "r²SCAN", "starting_structure": "a calculated one from the Alexandria database"}, "ground_state": {"method": "r²SCAN", "program": "our DFT code", "energy_above_hull_meV_per_atom": 68, "magnetic_order": "none"}, "run_times": {"this_property": ["Our DFT code, r²SCAN single point with Bader charges (13 atoms, 432 k-points): 20 s on 16 vCPUs (AMD EPYC)."]}}